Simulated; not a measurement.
{"formula": "Hg3(SO4)2(OH)2·H2O", "space_group": "C2/c", "property": "effective masses", "method": {"name": "r²SCAN+rVV10 without spin–orbit coupling or phonons, as the bare bands' conductivity masses, averaged over each edge's carriers at 300 K", "program": "The DFT code and BoltzTraP2 26.3.1", "known_error": "We have no test on bands as narrow as its holes', whose masses depend strongly on the functional, and whose real carriers often hop as small polarons, while in our tests the electrons' masses of 12 semiconductors were 8% off HSE06's."}, "notes": ["The layers lie in the ab plane.", "A carrier's mass is the harmonic mean over directions.", "The distance to the next band is the least at one k-point, among the states within 0.1 eV of the edge.", "Spin–orbit coupling on its heavy atoms can change the masses markedly.", "Coordinates of k are in the reciprocal axes of the conventional cell.", "The remaining notes are on the crystal's structure and ground state.", "The gap in r²SCAN+rVV10 is typically 20 to 30% too narrow, by our tests."], "structure": {"cell": {"a": 7.032, "b": 8.95, "c": 14.352, "beta": 98.94}, "sites": [["Hg", "4c", 0.25, 0.25, 0], ["Hg", "8f", 0.2525, 0.0654, 0.3509], ["H", "8f", 0.0929, 0.263, 0.7885], ["H", "8f", 0.0928, 0.3088, 0.1507], ["S", "8f", 0.221, 0.0893, 0.6045], ["O", "4e", 0, 0.6708, 0.25], ["O", "8f", 0.0863, 0.1617, 0.5297], ["O", "8f", 0.1217, 0.0033, 0.6696], ["O", "8f", 0.1382, 0.4972, 0.9363], ["O", "8f", 0.1577, 0.2887, 0.3384], ["O", "8f", 0.2226, 0.3341, 0.1383]], "relaxed_in": "r²SCAN+rVV10", "starting_structure": "a measured one from the Crystallography Open Database"}, "values": {"electron_mass_mₑ": 0.52, "electron_masses_by_direction_mₑ": {"along b": 0.4, "at 19° from c": 0.58, "at 19° from the normal to the bc plane": 0.63}, "electron_mass_within_layers_mₑ": 0.49, "electron_density_of_states_mass_mₑ": 0.52, "effective_density_of_conduction_states_at_300_K_per_cm3": 9.3e+18, "conduction_bottom_at": "Γ", "distance_to_the_next_conduction_band_eV": 0.5, "hole_mass_mₑ": 4.6, "hole_masses_by_direction_mₑ": {"at 4° from a": 2.9, "along b": 6.1, "at 4° from the normal to the ab plane": 6.8}, "hole_mass_within_layers_mₑ": 3.9, "hole_density_of_states_mass_mₑ": 5.7, "effective_density_of_valence_states_at_300_K_per_cm3": 3.5e+20, "valence_top_at": "near k = (0, 0.48, 0)", "distance_to_the_next_valence_band_eV": 0.0}, "ground_state": {"method": "r²SCAN+rVV10", "program": "dft", "energy_above_hull_meV_per_atom": 0, "magnetic_order": "none"}, "run_times": {"this_property": ["r²SCAN+rVV10 single point with band energies, 7 runs (40 atoms, 24 k-points): from 8 s (bands at 1 k-point) to 1.7 min (bands at 320 k-points) on 16 vCPUs (AMD EPYC), summing to 4.7 min.", "BoltzTraP2, band interpolation and Boltzmann transport (40 atoms, 8 bands, 555 irreducible k-points): 25 s on 4 vCPUs (AMD EPYC).", "Together these used 76 vCPU-minutes."]}}